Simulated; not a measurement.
{"formula": "Ti3Ir2Sn3", "space_group": "P-62m", "property": "optical response and colour of a metal", "method": {"name": "r²SCAN", "program": "dft", "known_error": "In our tests on 21 metals, its reflectance near 633 nm missed the measured one by 4 percentage points in the median, but by 19 to 28 in copper, TiN and AuAl₂, and in an earlier test by 38 in VN."}, "notes": ["The spectrum is that of independent particles, without local fields or spin–orbit coupling. The free electrons' damping isn't calculated, but taken as 0.1 eV. The transitions between bands are smeared by 0.1 eV, and their lifetimes, which would smooth peaks and dips, are left out.", "A reflectance is a flat surface's at normal incidence, and the colour is that of its mirror reflection in daylight. They and ε are means over polarisations. The film is free-standing and has that mean ε, and the sunlight is AM1.5G. The sphere is far smaller than the wavelength, and a value for a range is a mean over photon energy. The dip is the lowest clear local minimum from 390 to 750 nm, and its place is only rough.", "These are the figures of the magnetic order that is given, and can change much with that order. The plasma energy and colour can be far off if the moments are false.", "The lowest plasmon is taken as the first energy at which ε₁ rises through zero with an ε₂ under 2, or under 5 if that zero is sharp. The strongest peak of energy loss can lie far higher. Over 8 eV ε₁ often grazes zero, so the plasmon can be many eV wide, and another zero could have counted. Its energy hasn't been tested against measurement."], "caution": "The crystal's structure or ground state is in some doubt; see the notes after the results.", "structure": {"cell": {"a": 7.441, "c": 2.976}, "sites": [["Ti", "3f", 0.3869, 0, 0], ["Ir", "2d", "1/3", "2/3", 0.5], ["Sn", "3g", 0.7434, 0, 0.5]], "relaxed_in": "r²SCAN", "starting_structure": "a calculated one from the Alexandria database"}, "values": {"unscreened_plasma_energy_of_free_electrons_eV": 3.26, "least_unscreened_plasma_energy_over_polarisations_eV": 2.73, "polarisation_of_plasmon_and_onset": "across c", "lowest_plasmon_eV": 15.8, "interband_onset_eV": null, "reflectance_percent": {"450 nm": 50, "550 nm": 56, "633 nm": 57, "650 nm": 58}, "permittivity_at_633_nm": {"ε1": 6.5, "ε2": 30}, "dip_in_reflectance": {"wavelength_nm": 440, "reflectance_percent": 50}, "interband_ε2": {"0.5 eV": 51, "0.75 eV": 46, "1 eV": 31, "1.25 eV": 30, "1.5 eV": 31, "2 eV": 30, "3 eV": 21, "5 eV": 10}, "colour_CIELAB": {"L*": 79, "a*": 0, "b*": 5, "C*": 5}, "sunlight_absorbed_by_an_opaque_piece_percent": 43, "daylight_through_a_10_nm_film_percent": 17, "width_of_hyperbolic_range_eV": 0.0, "absorption_of_a_small_sphere_in_water_um2_per_um3": {"400 to 700 nm": 11, "700 to 1350 nm": 3.7}, "mean_interband_ε2_from_800_to_2500_nm": 37}, "ground_state": {"method": "r²SCAN", "program": "dft", "energy_above_hull_meV_per_atom": 79, "magnetic_order": "ferrimagnetic", "kind_of_order_is_decided_in_this_method": false}, "notes_on_the_results": {"notes": ["The free electrons' plasma energy is 3.26 eV (3.5 across c and 2.7 along c). The plasmon is given for light polarised across c, where the crystal conducts best. That polarisation's ε₁ first rises through zero at 1.05 eV, but with an ε₂ of 33 that is too damped to count as a plasmon. The lowest zero that is sharp, or has little loss, is the plasmon at 15.80 eV.", "For light polarised across c, the ε₂ of the transitions between bands is already over 1 at 0.3 eV, the lowest energy that is looked at, so no onset is given. A clear window, in which it stays under 1 just above the plasmon, is looked for only where the plasmon lies under 5 eV.", "At 633 nm, depending on the polarisation, it reflects 56% across c and 61% along c, a contrast of 6 points by the unrounded values.", "The absorption of a small sphere of it in water has no strong, clear peak between 0.5 and 5 eV, but rises to 49 μm² per μm³ by 5 eV. The sphere's plasmon needs ε₁ near −3.5 and a small ε₂.", "From 0.41 eV to 1.06 eV, ε₁ is negative for one polarisation and positive for another, and that is the widest of several such stretches. But to count as hyperbolic it has to be larger in size than ε₂ in both, and no such range is 0.05 eV wide. Within that stretch it comes nearest at 0.46 eV, where ε is −13 + 80i across c and 8.0 + 30i along c.", "The remaining notes are on the crystal's structure and ground state.", "The magnetic order is undecided, since most of the net moment is that of Ti spins, alone or in chains or layers, on which the other spins' couplings largely cancel, and no order was obtained that differs only in that these alternate. DFT often gives a metal weak moments that the real one lacks, so this one's may not be real."]}, "run_times": {"this_property": ["r²SCAN single point with independent-particle optics (8 atoms, 833 k-points, 125 bands, k·p interpolation between the k-points, spin-polarised): 1.9 min on 16 vCPUs (AMD EPYC)."]}}